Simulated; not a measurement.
{"formula": "La4CoCl5", "space_group": "C2/m", "property": "orbital make-up of the electronic states", "method": {"name": "r²SCAN+rVV10, with Löwdin's projections of the states", "program": "our DFT code", "known_error": "In our tests on 61 crystals, our DFT code and VASP agreed within 0.05 eV on a centre and 1 point on a share nine times in ten, but another choice of orbitals often changes a share by 10 to 60% of itself, and typically moves a centre by 0.1 eV, or by 0.3 for an early metal's d and 0.7 for a metal's p."}, "notes": ["Our DFT code projects the states on free atoms' orbitals, made orthogonal by Löwdin's method, and our own script averages over energy, so counts and shares are approximate.", "A shell's centre is the mean energy of the middle 80% of its filled states, over all its element's atoms, and its marks are the means around their 10% and 90% points. Its count includes its share of the bonds, so a formally empty shell has one too.", "Energies are from the valence-band top, and states are counted down to −12 eV, or −17 for La 5d and Cl 3p. A shell may have gaps between its marks, so its centre is a mean and needn't be a level. Weight in a distant band can pull a mark far out, and the centre too.", "The shares of the highest filled and the lowest empty state are means over any states that are degenerate with them. Those within 0.3 eV can differ, since a flatter band nearby can outweigh that state.", "The rest of the states lies in shells that aren't named, such as most elements' outer s, or in no orbital, as between the atoms. Most metals' empty p shells aren't projected on, so their neighbours' counts and shares take in part of that weight.", "The d shell of La is wide enough to take in part of the neighbours' states, so its weight in the filled states can be too high.", "The f shell of La is empty in the free atom, so its count is mixed in from other states, and its weight in the filled states depends much on the projection.", "r²SCAN puts the empty f levels of La too low, so their share of the lowest empty states can be too high."], "caution": "The crystal's structure or ground state is in some doubt; see the notes after the results.", "structure": {"cell": {"a": 17.016, "b": 4.635, "c": 7.814, "beta": 123.44}, "sites": [["La", "4i", 0.147, 0, 0.0419], ["La", "4i", 0.4358, 0, 0.6834], ["Co", "2a", 0, 0, 0], ["Cl", "2c", 0, 0, 0.5], ["Cl", "4i", 0.2609, 0, 0.6676], ["Cl", "4i", 0.3597, 0, 0.1963]], "relaxed_in": "r²SCAN+rVV10", "starting_structure": "a calculated one from the Alexandria database"}, "values": {"filled_shells": {"La 5d": {"electrons_per_atom": 1.9, "centre_eV": -2.29, "lower_mark_eV": -6.8, "upper_mark_eV": -0.2}, "La 4f": {"electrons_per_atom": 0.2, "centre_eV": -2.24, "lower_mark_eV": -6.1, "upper_mark_eV": -0.3}, "Co 3d": {"electrons_per_atom": 7.8, "centre_eV": -1.77, "lower_mark_eV": -2.3, "upper_mark_eV": -1.1}, "Cl 3p": {"electrons_per_atom": 5.4, "centre_eV": -6.03, "lower_mark_eV": -7.1, "upper_mark_eV": -4.8}}, "shares_within_0.3_eV_of_the_valence_band_top_percent": {"La 5d": 80, "La 4f": 5, "Co 3d": 3, "Cl 3p": 2, "the rest": 9}, "shares_within_0.3_eV_of_the_conduction_band_bottom_percent": {"La 5d": 70, "La 4f": 13, "Cl 3p": 4, "Co 3d": 4, "the rest": 11}, "shares_of_the_highest_filled_state_percent": {"La 5d": 86, "La 4f": 8, "Cl 3p": 1, "the rest": 5}, "shares_of_the_lowest_empty_state_percent": {"La 5d": 74, "La 4f": 10, "Cl 3p": 2, "the rest": 13}}, "ground_state": {"method": "r²SCAN+rVV10", "program": "our DFT code", "energy_above_hull_meV_per_atom": 22, "magnetic_order": "none"}, "notes_on_the_results": {"notes": ["The remaining notes are on the crystal's structure and ground state.", "The crystal's relaxation moved far from the starting structure.", "In r²SCAN+rVV10, a gap as narrow as this crystal's is often half the real one, or less."]}, "run_times": {"this_property": ["Our DFT code, r²SCAN+rVV10 single point with density of states (10 atoms, 196 k-points, 1,352-point k-mesh for the density of states): 86 s on 16 vCPUs (Intel Xeon)."]}}